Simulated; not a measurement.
{"formula": "Mn2RuSe4", "space_group": "C2/m", "property": "electric field gradients and quadrupole couplings", "method": {"name": "r²SCAN", "program": "dft", "known_error": "In our tests on 74 crystals, none a known magnet or with a U, 83 quadrupole couplings lay typically 10% from the measured ones, but small ones can be far off, and in four salts with nearly degenerate d orbitals Fe's Mössbauer splittings were mostly 1.6 to 3 times too large."}, "notes": ["The gradients are for atoms at rest. Vzz is the tensor's principal value of largest size. A coupling is the size of eQVzz/h, for the isotope's tabulated quadrupole moment Q (Stone, IAEA, INDC(NDS)-0833, 2021). A site's number counts its element's sites in the structure's order.", "The gradients are those of the magnetic state, whose order, uneven filling of the orbitals or slight distortion can give a site a gradient or an asymmetry that the structure's symmetry forbids. Where it makes a site's atoms differ, the largest is given. An NQR line leaves out the hyperfine field of that order, which would split it.", "The remaining notes are on the crystal's structure and ground state.", "Without a U, r²SCAN can turn an insulating sulfide or selenide with moments into a metal, as r²SCAN did GaV₄S₈ in our tests, though most such metals had no gap in HSE06 either.", "r²SCAN can give a metal moments that are too large, or that the real one lacks, and can choose the wrong order."], "caution": "Some of these results are doubtful; see the notes after them.", "structure": {"cell": {"a": 12.55, "b": 3.803, "c": 6.444, "beta": 118.27}, "sites": [["Mn", "4i", 0.2653, 0, 0.2909], ["Ru", "2a", 0, 0, 0], ["Se", "4i", 0.109, 0, 0.4404], ["Se", "4i", 0.3715, 0, 0.0236]], "relaxed_in": "r²SCAN", "starting_structure": "a calculated one from the Alexandria database"}, "values": {"sites": {"Mn": {"Vzz_1e21_V_per_m2": -0.97, "asymmetry": 0.05, "Vzz_axis": "at 66° to its shortest bond (to Se)", "isotope": "55Mn", "quadrupole_coupling_size_MHz": 7.75, "highest_NQR_line_MHz": 2.32}, "Ru": {"Vzz_1e21_V_per_m2": -3.48, "asymmetry": 0.14, "isotope": "101Ru", "quadrupole_coupling_size_MHz": 38.7, "highest_NQR_line_MHz": 11.6}, "Se1": {"Vzz_1e21_V_per_m2": -7.36, "asymmetry": 0.68}, "Se2": {"Vzz_1e21_V_per_m2": -6.75, "asymmetry": 0.88}}}, "ground_state": {"method": "r²SCAN", "program": "dft", "energy_above_hull_meV_per_atom": 135, "magnetic_order": "ferromagnetic"}, "notes_on_the_results": {"notes": ["By Löwdin's projections, Mn's d orbitals hold 5.40 electrons, and dxy + dx²−y² − (dxz + dyz)/2 − dz² is −0.02, with z along the axis of Vzz. These counts move charge from anions to cations, so they compare only between sites with like neighbours, and to about 0.03 electron. A positive imbalance makes Vzz more positive, but uneven p orbitals, which aren't counted, often outweigh it.", "At Ru, Se1 and Se2, a coarser mesh of k-points may change the gradient by up to a quarter, or by 0.04 × 10²¹ V/m² where it is small.", "Where the asymmetry is near 1, Vzz's sign and axis say little."]}, "run_times": {"this_property": ["r²SCAN single point with electric field gradients, 2 runs (7 atoms, spin-polarised): 88 s (1,536 k-points) and 3.0 min (3,072 k-points) on 16 vCPUs (AMD EPYC).", "r²SCAN single point (7 atoms, 784 k-points, spin-polarised): 62 s on 16 vCPUs (AMD EPYC).", "Together these used 87 vCPU-minutes."]}}